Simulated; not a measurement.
{"formula": "CuGaTiSe3", "space_group": "Cmcm", "property": "band gap", "method": {"name": "HSE06, without phonons or spin–orbit coupling, but for the values that name the coupling", "program": "dft", "known_error": "In our tests on nine compounds of Cu with an early transition metal, HSE06 was usually too wide, by 0.3 eV on average, and in two such oxides of Ag it was within 0.25."}, "notes": ["The change that spin–orbit coupling makes to the gap is from HSE06 made self-consistent with it.", "Coordinates of k are in the reciprocal axes of the conventional cell.", "The remaining notes are on the crystal's structure and ground state.", "r²SCAN puts Cu's and Ag's filled d levels too high, so such a compound's gap is typically 0.6 to 1.1 eV too narrow, and can close."], "caution": "Some of these results are doubtful; see the notes after them.", "values": {"band_gap_eV": 0.28, "gap_type": "direct", "valence_top_at": "Γ", "conduction_bottom_at": "Γ", "least_direct_gap_eV": 0.28, "band_gap_with_spin_orbit_eV": 0.22, "gap_type_with_spin_orbit": "indirect", "valence_top_with_spin_orbit_at": "zone-boundary point k = (0, 1, 0)", "least_direct_gap_with_spin_orbit_eV": 0.27}, "structure": {"cell": {"a": 3.686, "b": 13.524, "c": 9.799}, "sites": [["Ga", "4c", 0, 0.242, 0.25], ["Cu", "4c", 0, 0.5349, 0.25], ["Ti", "4a", 0, 0, 0], ["Se", "4c", 0, 0.923, 0.25], ["Se", "8f", 0, 0.3685, 0.5495]], "relaxed_in": "r²SCAN", "starting_structure": "a guess, made by putting other elements into a known structure and scaling its cell"}, "ground_state": {"method": "r²SCAN", "program": "dft", "energy_above_hull_meV_per_atom": 168, "band_gap_eV": 0.0, "magnetic_order": "none"}, "notes_on_the_results": {"notes": ["The valence bands are as high at the zone-boundary point k = (0, 1, 0), to within 0.01 eV.", "In so narrow a gap the coupling may have inverted the bands, which this calculation doesn't check."]}, "run_times": {"this_property": ["HSE06 single point with band energies, 9 runs (12 atoms): from 22 s (24 k-points, bands at 4 k-points) to 52 s (81 k-points, bands at 5 k-points) on 16 vCPUs (AMD EPYC), summing to 5.3 min.", "HSE06 single point, 3 runs (12 atoms): from 16 s (24 k-points) to 29 s (81 k-points) on 16 vCPUs (AMD EPYC), summing to 71 s.", "r²SCAN+SOC single point with band energies (12 atoms, 120 k-points, with a search for the band edges over many further k-points): 23 s on 16 vCPUs (AMD EPYC).", "HSE06+SOC single point with band energies, 3 runs (12 atoms, 48 k-points): from 2.8 min (bands at 2 k-points) to 3.1 min (bands at 4 k-points) on 32 vCPUs (AMD EPYC), summing to 8.9 min.", "Together these used 6.6 vCPU-hours."]}}